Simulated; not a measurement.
{"formula": "Ba4Ga6O12S", "space_group": "I-43m", "property": "spin–orbit splittings at the band edges", "method": {"name": "r²SCAN with spin–orbit coupling", "program": "dft", "known_error": "In our tests on 11 semiconductors with no atom heavier than tellurium, r²SCAN's split-off energies were typically 5% under the measured ones (in Carrier and Wei, arXiv:cond-mat/0403409), while its gaps are usually too narrow, and its spin splittings have had only one test against measurement (Sakano et al., arXiv:1205.3005)."}, "notes": ["The bands, and so the gap, were made self-consistent with spin–orbit coupling, with no atom moved.", "The remaining notes are on the crystal's structure and ground state.", "The gap in r²SCAN is typically 20 to 30% too narrow, by our tests."], "structure": {"cell": {"a": 9.729}, "sites": [["Ba", "8c", 0.1849, 0.1849, 0.1849], ["Ga", "12d", 0.25, 0.5, 0], ["O", "24g", 0.1577, 0.1577, 0.4543], ["S", "2a", 0, 0, 0]], "relaxed_in": "r²SCAN", "starting_structure": "a calculated one from the Open Quantum Materials Database"}, "values": {"r²SCAN_gap_without_the_coupling_eV": 2.76, "r²SCAN_gap_with_the_coupling_eV": 2.76, "valence_top_at": "Γ", "conduction_bottom_at": "Γ", "valence_spin_splitting_meV": 0, "conduction_spin_splitting_meV": 0, "conduction_spin_splitting_coefficient_α_eV_Å": "under 0.05"}, "ground_state": {"method": "r²SCAN", "program": "dft", "energy_above_hull_meV_per_atom": 40, "magnetic_order": "none"}, "notes_on_the_results": {"notes": ["Without the coupling, the valence edge at N has three levels within 69 meV. With it, the second pair of levels there lies 26 meV lower than the first, and the third 72 meV lower. The closest fit to one threefold level has a split-off energy of 18 meV. That doesn't count as a value, since unrelated levels can fit so small an energy by chance.", "Without the coupling, the conduction edge isn't a threefold level that lies clear of the other bands, so it gets no split-off energy.", "Spins at the valence edge: the band's two branches lie within 1 meV of each other. At Γ the level is fourfold, or nearly, so no one linear coefficient describes it.", "Spins at the conduction edge: the band's two branches lie within 1 meV of each other. Near Γ they have no splitting that is linear in k, or one with a coefficient under 0.05 eV Å."]}, "run_times": {"this_property": ["r²SCAN+SOC single point with band energies (23 atoms, 3×3×3 k-mesh, with a search for the band edges over many further k-points): 59 s on 16 vCPUs (AMD EPYC)."]}}